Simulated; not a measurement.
{"formula": "La6RuIr2Cl3", "space_group": "C2/m", "property": "plasma frequency and Fermi velocity", "method": {"name": "r²SCAN+rVV10", "program": "The DFT code and BoltzTraP2 26.3.1", "known_error": "In our tests on 28 metals, its plasma frequencies missed the measured ones by 13% in the median and were mostly too high, most of all in the magnets Fe and FeSn, at 1.7 and 2.6 times the measured."}, "notes": ["BoltzTraP2 interpolated the bands from 3634 irreducible k-points. The sums over the Fermi surface are at 300 K, without spin–orbit coupling. The plasma frequency is Drude's, unscreened. All electrons are taken to have one mean free path λ, which isn't calculated. Correlations that make electrons heavier are left out."], "structure": {"cell": {"a": 19.208, "b": 4.124, "c": 8.9, "beta": 109.39}, "sites": [["La", "4i", 0.1548, 0, 0.1034], ["La", "4i", 0.1757, 0, 0.5586], ["La", "4i", 0.4921, 0, 0.777], ["Ru", "2a", 0, 0, 0], ["Ir", "4i", 0.3332, 0, 0.6664], ["Cl", "2c", 0, 0, 0.5], ["Cl", "4i", 0.3344, 0, 0.1675]], "relaxed_in": "r²SCAN+rVV10", "starting_structure": "a calculated one from the Alexandria database"}, "values": {"plasma_frequency_eV": 2.49, "rms_fermi_velocity_1e5_m_per_s": 4.39, "resistivity_times_mean_free_path_1e-16_ohm_m2": 37.2, "lowest_plasma_frequency_eV": 0.74, "highest_plasma_frequency_eV": 3.06, "resistivity_times_mean_free_path_along_best_axis_1e-16_ohm_m2": 25.3, "resistivity_times_mean_free_path_along_worst_axis_1e-16_ohm_m2": 362}, "ground_state": {"method": "r²SCAN+rVV10", "program": "dft", "energy_above_hull_meV_per_atom": 0, "magnetic_order": "none"}, "notes_on_the_results": {"notes": ["The plasma frequency is 3.06 eV at 25° from [101], 2.94 along b and 0.74 at 16° from [10−1], with a root mean square of 2.49. On their own k-mesh, these sums have 0.34 states per eV and atom at the Fermi level.", "The resistivity times λ is 25.3 × 10⁻¹⁶ Ω m² at 25° from [101], 26.2 along b and 362 at 17° from [10−1], with a harmonic mean of 37.2."]}, "run_times": {"this_property": ["r²SCAN+rVV10 single point with band energies, 11 runs (12 atoms, 160 k-points): from 10 s (bands at 69 k-points) to 98 s (bands at 1,332 k-points) on 16 vCPUs, summing to 11 min.", "BoltzTraP2, band interpolation and Boltzmann transport, 4 runs (12 atoms, 5 bands): from 4 s (176 irreducible k-points) to 9 s (1,332 irreducible k-points) on 4 vCPUs (AMD EPYC), summing to 23 s.", "BoltzTraP2, band interpolation and Boltzmann transport (12 atoms, 5 bands, 3,634 irreducible k-points): 28 s on 32 vCPUs (Intel Xeon).", "Together these used 3.1 vCPU-hours."]}}